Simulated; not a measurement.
{"subject": "Diffusion of S along the Σ3 (111)[1-10] symmetric tilt boundary of Al (fcc)", "series": ["Solutes and the host's own atoms diffusing along the Σ3 (111)[1-10] symmetric tilt boundary of Al (fcc), in which the moving element changes", "Diffusion of S along grain boundaries of Al (fcc), in which the boundary changes", "Diffusion of S along the Σ3 (111)[1-10] symmetric tilt boundary of metals, in which the host changes"], "method": "Plane-wave PAW r²SCAN, at a cutoff of 330 eV, with no spin–orbit coupling, zero-point energy, tunnelling or entropy. The periodic cell has 144 sites and one defect, 9.8 Å from its images. Its size is fixed, as are the atoms at its second boundary, 13.9 Å away. The perfect crystal's cell has 108 sites, and meshes that are about as dense. A learned potential proposed the defect's forms and the hops between them, some of several atoms at once, within about 4.5 Å of the boundary. An optimiser of ours then relaxed on r²SCAN's forces the forms that might be lowest, and the forms and saddles of the lowest routes, aiming at 0.03 eV/Å, on 6 k-points and with a Gaussian smearing of 0.25 eV. Those runs had no spin. It passed by those of the host's hops that the potential, corrected by the case's DFT results, put about 0.3 eV or more under their route's top. Hops in which atoms pass from site to site in a ring round the cell were left out. Each relaxed hop was traced from end to end, in steps that move no atom by more than about 1 Å, so a short one may have no points but its ends and its top. No frequencies were calculated. Each energy is a single point on 24 k-points, with a search for lower electronic states, extrapolated from a smearing of 0.15 eV. There the program solves a few k-points and interpolates to the rest, and the search's trials take a coarser mesh. The other methods are such single points on r²SCAN's deciding structures, on 24 k-points, scaled to their own volume of Al: PBEsol (300 eV, lengths × 1.0048) and RPBE (300 eV, lengths × 1.0177). Lengths, charges and moments are r²SCAN's. A route is a chain of hops that carries S on without end, at least partly along the named direction, and its migration barrier is its highest point over that defect's lowest form. A guest and its vacancy or extra atom travel together, within about half the cell's width, so routes on which they part are left out. Each activation energy counts from the lowest state in its own cell, so where the boundary binds the mover it can have a higher one than the crystal and still carry more. An activation energy adds the cost of forming that defect from the lowest state of S in the same cell, with the host's atoms taken from or given to the perfect crystal.", "known_errors": "In random cases without a gap, a second search, twice as hard and on another potential, changed the easiest direction's value by 0.03 eV on average (2% of the mean value), and by over 0.1 eV in 4 of 32, and the other direction's by 0.02 eV on average (1% of the mean value), and by over 0.1 eV in 3 of 32. In tests, mostly of metals' grain boundaries, a new search in a cell of about twice the area changed the easiest direction's value by 0.15 eV on average (8% of the mean value), and by over 0.1 eV in 7 of 12, and the other direction's by 0.13 eV on average (6% of the mean value), and by over 0.1 eV in 3 of 11. One ordered boundary or interface at 0 K isn't a real one, which is more disordered and has many routes.", "lab_check": "This sort missed its lab check, of activation energies in metals. Differences between guests in one metal were off by 0.41 eV, or 148% of their measured size. Differences between metals' self-diffusion were off by 0.50 eV, or 54% of their measured size. Most guests' measurements are of the triple product, which includes segregation, and were compared with the route's top over the guest in the perfect crystal. The median of three of our higher-energy boundaries stood for a polycrystal. Each was taken in its easiest direction, though a real polycrystal needs the harder ones too.", "clean_boundary": {"method": "r²SCAN", "crystal": "fcc", "sigma": 3, "disorientation_deg": 60.0, "energy_J_m2": 0.067, "excess_volume_A": 0.03, "work_of_separation_J_m2": 1.82, "roomiest_hole_radius_A": 2.0, "roomiest_hole_radius_in_the_bulk_A": 2.0, "repeat_in_coincidence_cells": 1, "found_by": "A search of 4,520 trials on interatomic potentials, ranked by the learned PET-MAD, varied the grains' slide, the boundary's number of atoms and its repeat, at the crystal's composition. r²SCAN relaxed the lowest candidates, and this is the lowest of those that ended soundly, or the simplest that ties with it."}, "in_the_perfect_crystal": [{"defect": "S on a site", "searched": {"PET-MAD": {"starts": 5, "forms": 1}, "r²SCAN": {"forms": 1}}, "forms": [{"form": "A", "S": {"neighbours_A": {"Al": [2.37, 2.38, 2.39]}, "next_atom_beyond_those_A": 2.93, "Voronoi_volume_A3": 16.3, "from_the_nearest_Al_site_A": 0.74}, "over_the_lowest_form_eV": {"r²SCAN": 0.0}}], "lowest_form_over_the_lowest_state_of_S_here_eV": {"r²SCAN": 0.0, "PBEsol": 0.0, "RPBE": 0.0}}, {"defect": "S in place of Al, with one Al vacancy", "searched": {"PET-MAD": {"starts": 20, "forms": 7, "paths": 142}, "r²SCAN": {"forms": 3, "paths": 7}}, "forms": [{"form": "A", "S": {"neighbours_A": {"Al": [2.46, 2.46, 2.46, 2.47]}, "next_atom_beyond_those_A": 3.09, "Voronoi_volume_A3": 19.3, "from_the_nearest_Al_site_A": 1.18}, "emptiest_Al_site_before_it_was_emptied": {"neighbours_A": {"Al": [2.82, 2.82, 2.82, 2.82, 2.82, 2.82, 2.82, 2.82, 2.82, 2.82, 2.82, 2.82]}, "next_atom_beyond_those_A": 3.99, "Voronoi_volume_A3": 15.9}, "nearest_atom_to_that_site_now_A": 1.64, "S_to_that_A": 1.64, "over_the_lowest_form_eV": {"r²SCAN": 0.0}}, {"form": "B", "S": {"neighbours_A": {"Al": [2.36, 2.37, 2.42]}, "next_atom_beyond_those_A": 2.95, "Voronoi_volume_A3": 16.4, "from_the_nearest_Al_site_A": 0.76}, "emptiest_Al_site_before_it_was_emptied": {"neighbours_A": {"Al": [2.82, 2.82, 2.82, 2.82, 2.82, 2.82, 2.82, 2.82, 2.82, 2.82, 2.82, 2.82]}, "next_atom_beyond_those_A": 3.99, "Voronoi_volume_A3": 15.9}, "nearest_atom_to_that_site_now_A": 2.62, "S_to_that_A": 4.6, "over_the_lowest_form_eV": {"r²SCAN": 0.53}}], "lowest_form_over_the_lowest_state_of_S_here_eV": {"r²SCAN": 0.16, "PBEsol": 0.33, "RPBE": 0.19}, "main_hops": [{"hop": 1, "between_forms": ["A", "B"], "atoms_that_move_A": [["Al", 2.59], ["S", 1.12]], "S_at_the_top": {"neighbours_A": {"Al": [2.41, 2.43, 2.46, 2.49, 2.65]}, "next_atom_beyond_those_A": 3.15, "Voronoi_volume_A3": 17.6}, "top_over_its_two_ends_eV": {"r²SCAN": [0.74, 0.22]}, "top_over_the_lowest_form_eV": {"r²SCAN": 0.74}}], "lowest_route_in_any_direction": {"hops_in_a_repeat": 10, "repeat_A": 2.83, "highest_hop": 1, "migration_barrier_eV": {"r²SCAN": 0.74, "PBEsol": 0.6, "RPBE": 0.56}}}, {"defect": "S as an interstitial, or on a site beside an interstitial Al atom", "searched": {"PET-MAD": {"starts": 63, "forms": 5, "paths": 233}, "r²SCAN": {"forms": 1, "paths": 5, "further_tops_looked_at": 6}}, "forms": [{"form": "A", "S": {"neighbours_A": {"Al": [2.2, 2.2, 2.2, 2.2]}, "next_atom_beyond_those_A": 3.33, "Voronoi_volume_A3": 14.2, "from_the_nearest_Al_site_A": 1.73}, "over_the_lowest_form_eV": {"r²SCAN": 0.0}}], "lowest_form_over_the_lowest_state_of_S_here_eV": {"r²SCAN": 1.22, "PBEsol": 1.06, "RPBE": 0.97}, "main_hops": [{"hop": 1, "between_forms": ["A", "A"], "atoms_that_move_A": [["S", 1.99]], "S_at_the_top": {"neighbours_A": {"Al": [2.19, 2.2, 2.37, 2.38]}, "next_atom_beyond_those_A": 2.73, "Voronoi_volume_A3": 13.3}, "top_over_its_two_ends_eV": {"r²SCAN": [0.37, 0.37]}, "top_over_the_lowest_form_eV": {"r²SCAN": 0.37}}], "lowest_route_in_any_direction": {"hops_in_a_repeat": 2, "repeat_A": 2.83, "highest_hop": 1, "migration_barrier_eV": {"r²SCAN": 0.37, "PBEsol": 0.28, "RPBE": 0.31}}}], "at_the_boundary": [{"defect": "S on a site", "searched": {"PET-MAD": {"starts": 12, "forms": 4}, "r²SCAN": {"forms": 2}}, "forms": [{"form": "A", "S": {"height_A": 0.01, "neighbours_A": {"Al": [2.32, 2.33, 2.5, 2.51]}, "next_atom_beyond_those_A": 2.98, "Voronoi_volume_A3": 16.5, "from_the_nearest_Al_site_A": 0.89}, "over_the_lowest_form_eV": {"r²SCAN": 0.0}}], "lowest_form_over_the_lowest_state_of_S_here_eV": {"r²SCAN": 0.0, "PBEsol": 0.0, "RPBE": 0.0}}, {"defect": "S in place of Al, with one Al vacancy", "searched": {"PET-MAD": {"starts": 46, "forms": 20, "paths": 168}, "r²SCAN": {"forms": 5, "paths": 5, "further_tops_looked_at": 1}}, "forms": [{"form": "A", "S": {"height_A": 0.0, "neighbours_A": {"Al": [2.34, 2.4, 2.4, 2.6]}, "next_atom_beyond_those_A": 3.32, "Voronoi_volume_A3": 19.6, "from_the_nearest_Al_site_A": 1.4}, "emptiest_Al_site_before_it_was_emptied": {"height_A": 0.0, "neighbours_A": {"Al": [2.82, 2.82, 2.82, 2.82, 2.82, 2.82, 2.84, 2.84, 2.84, 2.84, 2.84, 2.84]}, "next_atom_beyond_those_A": 4.01, "Voronoi_volume_A3": 16.1}, "nearest_atom_to_that_site_now_A": 1.47, "S_to_that_A": 1.47, "over_the_lowest_form_eV": {"r²SCAN": 0.0}}, {"form": "B", "S": {"height_A": 2.27, "neighbours_A": {"Al": [2.41, 2.43, 2.47, 2.48]}, "next_atom_beyond_those_A": 3.19, "Voronoi_volume_A3": 19.5, "from_the_nearest_Al_site_A": 1.3}, "emptiest_Al_site_before_it_was_emptied": {"height_A": 2.33, "neighbours_A": {"Al": [2.82, 2.82, 2.82, 2.82, 2.82, 2.82, 2.82, 2.82, 2.82, 2.84, 2.84, 2.84]}, "next_atom_beyond_those_A": 3.99, "Voronoi_volume_A3": 16.0}, "nearest_atom_to_that_site_now_A": 1.53, "S_to_that_A": 1.53, "over_the_lowest_form_eV": {"r²SCAN": 0.18}}, {"form": "C", "S": {"height_A": 2.99, "neighbours_A": {"Al": [2.4, 2.4, 2.41]}, "next_atom_beyond_those_A": 2.92, "Voronoi_volume_A3": 16.5, "from_the_nearest_Al_site_A": 0.67}, "emptiest_Al_site_before_it_was_emptied": {"height_A": 2.33, "neighbours_A": {"Al": [2.82, 2.82, 2.82, 2.82, 2.82, 2.82, 2.82, 2.82, 2.82, 2.84, 2.84, 2.84]}, "next_atom_beyond_those_A": 3.99, "Voronoi_volume_A3": 16.0}, "nearest_atom_to_that_site_now_A": 2.74, "S_to_that_A": 4.92, "over_the_lowest_form_eV": {"r²SCAN": 0.67}}], "lowest_form_over_the_lowest_state_of_S_here_eV": {"r²SCAN": 0.12, "PBEsol": 0.3, "RPBE": 0.16}, "main_hops": [{"hop": 1, "between_forms": ["B", "C"], "atoms_that_move_A": [["Al", 2.74], ["S", 1.67]], "S_at_the_top": {"height_A": 2.29, "neighbours_A": {"Al": [2.39, 2.41, 2.44, 2.5, 2.67]}, "next_atom_beyond_those_A": 3.2, "Voronoi_volume_A3": 17.6}, "top_over_its_two_ends_eV": {"r²SCAN": [0.65, 0.16]}, "top_over_the_lowest_form_eV": {"r²SCAN": 0.83}}, {"hop": 2, "between_forms": ["B", "C"], "atoms_that_move_A": [["Al", 2.72], ["S", 1.49]], "S_at_the_top": {"height_A": 2.25, "neighbours_A": {"Al": [2.36, 2.44, 2.45, 2.51, 2.61]}, "next_atom_beyond_those_A": 3.18, "Voronoi_volume_A3": 17.4}, "top_over_its_two_ends_eV": {"r²SCAN": [0.67, 0.19]}, "top_over_the_lowest_form_eV": {"r²SCAN": 0.85}}], "lowest_route_along_[1-10]": {"hops_in_a_repeat": 4, "repeat_A": {"[1-10]": 1.41, "[11-2]": 2.45}, "highest_hop": 2, "migration_barrier_eV": {"r²SCAN": 0.85, "PBEsol": 0.67, "RPBE": 0.64}}, "lowest_route_along_[11-2]": {"hops_in_a_repeat": 4, "repeat_A": {"[1-10]": 1.41, "[11-2]": 2.45}, "highest_hop": 2, "migration_barrier_eV": {"r²SCAN": 0.85, "PBEsol": 0.67, "RPBE": 0.64}}}, {"defect": "S as an interstitial, or on a site beside an interstitial Al atom", "searched": {"PET-MAD": {"starts": 86, "forms": 19, "paths": 178}, "r²SCAN": {"forms": 3, "paths": 2, "further_tops_looked_at": 6}}, "forms": [{"form": "A", "S": {"height_A": 0.22, "neighbours_A": {"Al": [2.2, 2.2, 2.2, 2.36, 2.67]}, "next_atom_beyond_those_A": 3.21, "Voronoi_volume_A3": 14.1, "from_the_nearest_Al_site_A": 1.64}, "over_the_lowest_form_eV": {"r²SCAN": 0.0}}, {"form": "B", "S": {"height_A": 1.62, "neighbours_A": {"Al": [2.2, 2.21, 2.22, 2.22]}, "next_atom_beyond_those_A": 3.3, "Voronoi_volume_A3": 14.3, "from_the_nearest_Al_site_A": 1.62}, "over_the_lowest_form_eV": {"r²SCAN": 0.08}}, {"form": "C", "S": {"height_A": 1.15, "neighbours_A": {"Al": [2.22, 2.27, 2.28, 2.48, 2.49, 2.65]}, "next_atom_beyond_those_A": 2.98, "Voronoi_volume_A3": 13.2, "from_the_nearest_Al_site_A": 1.58}, "over_the_lowest_form_eV": {"r²SCAN": 0.28}}], "lowest_form_over_the_lowest_state_of_S_here_eV": {"r²SCAN": 1.2, "PBEsol": 1.02, "RPBE": 0.96}, "main_hops": [{"hop": 1, "between_forms": ["C", "B"], "atoms_that_move_A": [["S", 1.19]], "S_at_the_top": {"height_A": 1.15, "neighbours_A": {"Al": [2.22, 2.27, 2.28, 2.48, 2.49, 2.65]}, "next_atom_beyond_those_A": 2.98, "Voronoi_volume_A3": 13.2}, "top": "Its higher end, as no barrier was found between the two.", "top_over_its_two_ends_eV": {"r²SCAN": [0.0, 0.2]}, "top_over_the_lowest_form_eV": {"r²SCAN": 0.28}}, {"hop": 2, "between_forms": ["C", "B"], "atoms_that_move_A": [["S", 2.0]], "S_at_the_top": {"height_A": 1.13, "neighbours_A": {"Al": [2.3, 2.32, 2.33, 2.39, 2.39, 2.43]}, "next_atom_beyond_those_A": 3.29, "Voronoi_volume_A3": 12.9}, "top_over_its_two_ends_eV": {"r²SCAN": [0.01, 0.21]}, "top_over_the_lowest_form_eV": {"r²SCAN": 0.29}}], "lowest_route_along_[1-10]": {"hops_in_a_repeat": 2, "repeat_A": {"[1-10]": 1.41, "[11-2]": 2.45}, "highest_hop": 2, "migration_barrier_eV": {"r²SCAN": 0.29, "PBEsol": 0.17, "RPBE": 0.21}}, "lowest_route_along_[11-2]": {"hops_in_a_repeat": 2, "repeat_A": {"[1-10]": 1.41, "[11-2]": 2.45}, "highest_hop": 2, "migration_barrier_eV": {"r²SCAN": 0.29, "PBEsol": 0.17, "RPBE": 0.21}}}], "result": {"in the perfect crystal": {"carried_in_r²SCAN_by": "S in place of Al, with one Al vacancy", "activation_energy_eV": {"r²SCAN": 0.9, "PBEsol": 0.93, "RPBE": 0.76}}, "along [1-10]": {"carried_in_r²SCAN_by": "S in place of Al, with one Al vacancy", "activation_energy_eV": {"r²SCAN": 0.97, "PBEsol": 0.96, "RPBE": 0.8}}, "along [11-2]": {"carried_in_r²SCAN_by": "S in place of Al, with one Al vacancy", "activation_energy_eV": {"r²SCAN": 0.97, "PBEsol": 0.96, "RPBE": 0.8}}, "segregation_energy_eV_negative_if_bound": {"r²SCAN": -0.27, "PBEsol": -0.2, "RPBE": -0.22}, "easiest_top_over_the_lowest_state_in_the_perfect_crystal_eV": {"r²SCAN": 0.7, "PBEsol": 0.76, "RPBE": 0.58}, "easiest_direction_less_the_perfect_crystal_eV": {"r²SCAN": 0.07, "PBEsol": 0.03, "RPBE": 0.05}, "agreement": "In r²SCAN the activation energy is higher along the boundary. In PBEsol and RPBE the difference is within 0.05 eV of zero. They span 0.04 eV, or 57% of the largest.", "with_the_segregation_energy_counted": {"about": "That difference plus the segregation energy is the change in the activation energy of the flux of S, while it's dilute and in equilibrium with the perfect crystal. A strongly bound one soon fills its sites, and then gains less.", "easiest_direction_less_the_perfect_crystal_eV": {"r²SCAN": -0.2, "PBEsol": -0.17, "RPBE": -0.18}, "agreement": "The methods agree on the sign. In r²SCAN, PBEsol and RPBE that flux has a lower activation energy along the boundary. They span 0.03 eV, or 15% of the largest."}, "log10_rates": {"about": "The common logarithm of (kT/h) exp(−E/kT), per second, with that activation energy as E. The prefactor is assumed, and entropies and correlation are left out, so it may be off by a few powers of ten.", "at_100_C": {"easiest direction": {"r²SCAN": -0.2, "PBEsol": -0.1, "RPBE": 2.1, "spread": 2.3}, "perfect crystal": {"r²SCAN": 0.7, "PBEsol": 0.3, "RPBE": 2.6, "spread": 2.3}}, "at_400_C": {"easiest direction": {"r²SCAN": 5.9, "PBEsol": 6.0, "RPBE": 7.2, "spread": 1.3}, "perfect crystal": {"r²SCAN": 6.4, "PBEsol": 6.2, "RPBE": 7.5, "spread": 1.3}}}}, "structures": {"of": "S in place of Al, with one Al vacancy, at the boundary, relaxed in r²SCAN", "cell_A": [[8.4739, 4.8924, 0.0], [-8.4739, 4.8924, 0.0], [0.0, 0.0, 27.7267]], "boundary_at_z_A": 13.86, "symbols": "Al Al Al Al Al Al Al Al Al Al Al Al Al Al Al Al Al Al Al Al Al Al Al Al Al Al Al Al Al Al Al Al Al Al Al Al Al Al Al Al Al Al Al Al Al Al Al Al Al Al Al Al Al Al Al Al Al Al Al Al Al Al Al Al Al Al Al Al Al Al Al Al Al Al Al Al Al Al Al Al Al Al Al Al Al Al Al Al Al Al Al Al Al Al Al Al Al Al Al Al Al Al Al Al Al Al Al Al Al Al Al Al Al Al Al Al Al Al Al Al Al Al Al Al Al Al Al Al Al Al Al Al Al Al Al Al Al Al Al Al Al Al S", "lowest_form_A": [[-4.94, 6.12, 0.0], [-3.53, 3.67, 0.0], [-2.12, 6.12, 0.0], [-0.71, 8.56, 0.0], [-0.71, 3.67, 0.0], [0.71, 6.12, 0.0], [2.12, 8.56, 0.0], [0.71, 1.22, 0.0], [2.12, 3.67, 0.0], [3.53, 6.12, 0.0], [4.94, 3.67, 0.0], [6.36, 6.12, 0.0], [-3.53, 5.3, 2.32], [-3.53, 6.93, 4.62], [-4.94, 6.11, 6.91], [-3.54, 5.29, 9.21], [-3.54, 6.94, 11.52], [-3.54, 6.94, 16.21], [-3.54, 5.3, 18.52], [-4.94, 6.12, 20.81], [-3.53, 6.93, 23.11], [-3.53, 5.3, 25.4], [-2.12, 2.85, 2.32], [-2.12, 4.49, 4.62], [-3.53, 3.67, 6.92], [-2.12, 2.84, 9.22], [-2.12, 4.47, 11.52], [-2.11, 4.47, 16.21], [-2.12, 2.85, 18.51], [-3.53, 3.67, 20.81], [-2.12, 4.48, 23.11], [-2.12, 2.85, 25.41], [-0.71, 5.3, 2.32], [-0.71, 6.93, 4.62], [-2.11, 6.12, 6.93], [-0.71, 5.29, 9.24], [-0.7, 6.93, 11.55], [-2.22, 6.06, 13.87], [-0.7, 6.93, 16.18], [-0.71, 5.3, 18.49], [-2.12, 6.12, 20.8], [-0.71, 6.93, 23.11], [-0.71, 5.3, 25.41], [0.71, 7.75, 2.32], [0.71, 9.38, 4.62], [-0.71, 8.56, 6.93], [0.7, 7.74, 9.25], [0.72, 9.38, 11.55], [-0.76, 8.54, 13.87], [0.72, 9.38, 16.18], [0.7, 7.74, 18.48], [-0.71, 8.56, 20.8], [0.7, 9.37, 23.11], [0.71, 7.75, 25.41], [0.7, 2.85, 2.32], [0.7, 4.48, 4.62], [-0.7, 3.67, 6.93], [0.71, 2.84, 9.24], [0.7, 4.48, 11.54], [-0.79, 3.68, 13.87], [0.7, 4.48, 16.19], [0.71, 2.84, 18.49], [-0.7, 3.67, 20.8], [0.7, 4.48, 23.11], [0.7, 2.85, 25.41], [2.12, 5.3, 2.32], [2.12, 6.93, 4.62], [0.71, 6.12, 6.93], [2.11, 5.3, 9.24], [2.13, 6.93, 11.55], [0.66, 6.07, 13.87], [2.13, 6.93, 16.18], [2.11, 5.3, 18.49], [0.71, 6.11, 20.8], [2.12, 6.93, 23.11], [2.12, 5.3, 25.41], [3.53, 7.74, 2.32], [3.53, 9.38, 4.62], [2.12, 8.56, 6.92], [3.52, 7.74, 9.22], [3.54, 9.38, 11.53], [1.98, 8.47, 13.86], [3.55, 9.38, 16.2], [3.52, 7.74, 18.51], [2.12, 8.56, 20.81], [3.53, 9.37, 23.11], [3.53, 7.74, 25.41], [2.12, 0.41, 2.32], [2.12, 2.04, 4.62], [0.7, 1.22, 6.93], [2.11, 0.4, 9.22], [2.12, 2.03, 11.56], [0.66, 1.24, 13.87], [2.13, 2.03, 16.17], [2.12, 0.4, 18.51], [0.71, 1.22, 20.8], [2.11, 2.04, 23.11], [2.12, 0.4, 25.41], [3.53, 2.85, 2.32], [3.53, 4.48, 4.62], [2.11, 3.67, 6.93], [3.52, 2.86, 9.22], [3.52, 4.46, 11.54], [2.09, 3.63, 13.87], [3.52, 4.47, 16.18], [3.53, 2.86, 18.51], [2.11, 3.67, 20.8], [3.53, 4.48, 23.11], [3.53, 2.85, 25.41], [4.94, 5.3, 2.32], [4.94, 6.93, 4.62], [3.53, 6.11, 6.93], [4.93, 5.31, 9.24], [4.94, 6.94, 11.56], [3.52, 6.06, 13.86], [4.94, 6.94, 16.17], [4.93, 5.31, 18.49], [3.53, 6.11, 20.8], [4.94, 6.92, 23.11], [4.94, 5.3, 25.41], [6.36, 2.85, 2.32], [6.35, 4.48, 4.62], [4.94, 3.67, 6.93], [6.35, 2.85, 9.24], [6.35, 4.48, 11.54], [4.92, 3.59, 13.87], [6.35, 4.48, 16.19], [6.35, 2.85, 18.49], [4.94, 3.67, 20.8], [6.35, 4.48, 23.11], [6.35, 2.85, 25.41], [7.77, 5.3, 2.32], [7.76, 6.93, 4.62], [6.36, 6.11, 6.93], [7.76, 5.29, 9.24], [7.75, 6.93, 11.54], [6.31, 6.11, 13.87], [7.75, 6.93, 16.19], [7.77, 5.29, 18.49], [6.35, 6.11, 20.8], [7.76, 6.93, 23.11], [7.76, 5.3, 25.41], [-4.48, 4.79, 13.87]], "top_of_the_easiest_route_A": [[-4.94, 6.12, 0.0], [-3.53, 3.67, 0.0], [-2.12, 6.12, 0.0], [-0.71, 8.56, 0.0], [-0.71, 3.67, 0.0], [0.71, 6.12, 0.0], [2.12, 8.56, 0.0], [0.71, 1.22, 0.0], [2.12, 3.67, 0.0], [3.53, 6.12, 0.0], [4.94, 3.67, 0.0], [6.36, 6.12, 0.0], [-3.51, 5.32, 2.32], [-3.49, 6.97, 4.6], [-4.89, 6.16, 6.91], [-3.44, 5.38, 9.21], [-5.04, 6.06, 13.95], [-3.6, 6.87, 16.23], [-3.59, 5.25, 18.52], [-4.99, 6.07, 20.82], [-3.56, 6.9, 23.12], [-3.55, 5.28, 25.41], [-2.1, 2.87, 2.32], [-2.08, 4.52, 4.61], [-3.47, 3.71, 6.92], [-2.04, 2.94, 9.29], [-3.61, 3.57, 13.95], [-2.19, 4.42, 16.24], [-2.18, 2.79, 18.52], [-3.58, 3.62, 20.82], [-2.15, 4.45, 23.12], [-2.14, 2.83, 25.41], [-0.68, 5.32, 2.32], [-0.66, 6.97, 4.6], [-2.07, 6.17, 6.88], [-0.59, 5.41, 9.09], [-0.64, 7.08, 11.42], [-2.21, 6.04, 13.95], [-0.76, 6.85, 16.19], [-0.76, 5.24, 18.51], [-2.16, 6.07, 20.81], [-0.74, 6.9, 23.12], [-0.73, 5.28, 25.42], [0.73, 7.77, 2.32], [0.75, 9.42, 4.62], [-0.65, 8.62, 6.92], [0.82, 7.83, 9.2], [0.77, 9.38, 11.55], [-0.79, 8.48, 13.85], [0.62, 9.3, 16.21], [0.65, 7.69, 18.51], [-0.75, 8.52, 20.82], [0.68, 9.35, 23.12], [0.68, 7.73, 25.41], [0.73, 2.88, 2.32], [0.75, 4.52, 4.61], [-0.64, 3.7, 6.92], [0.75, 2.93, 9.32], [-0.96, 4.46, 11.5], [-0.78, 3.54, 13.97], [0.64, 4.42, 16.2], [0.65, 2.81, 18.52], [-0.75, 3.63, 20.82], [0.68, 4.45, 23.12], [0.68, 2.83, 25.41], [2.14, 5.32, 2.32], [2.17, 6.97, 4.61], [0.79, 6.18, 6.88], [2.18, 5.35, 9.24], [2.13, 6.89, 11.52], [0.57, 6.0, 13.73], [2.03, 6.84, 16.19], [2.07, 5.24, 18.51], [0.66, 6.07, 20.81], [2.09, 6.9, 23.12], [2.1, 5.28, 25.41], [3.56, 7.77, 2.32], [3.58, 9.42, 4.61], [2.19, 8.63, 6.93], [3.63, 7.84, 9.28], [3.52, 9.35, 11.63], [2.02, 8.46, 13.89], [3.44, 9.3, 16.23], [3.47, 7.68, 18.51], [2.07, 8.52, 20.81], [3.5, 9.35, 23.12], [3.51, 7.72, 25.41], [2.14, 0.43, 2.32], [2.16, 2.08, 4.62], [0.77, 1.28, 6.96], [2.22, 0.48, 9.27], [2.14, 2.06, 11.58], [0.64, 1.14, 13.92], [2.04, 1.98, 16.21], [2.05, 0.35, 18.51], [0.66, 1.18, 20.82], [2.09, 2.01, 23.12], [2.09, 0.39, 25.41], [3.55, 2.88, 2.32], [3.56, 4.53, 4.62], [2.17, 3.7, 6.95], [3.59, 2.9, 9.27], [3.51, 4.47, 11.55], [2.04, 3.62, 13.85], [3.46, 4.41, 16.18], [3.47, 2.8, 18.51], [2.08, 3.63, 20.82], [3.5, 4.45, 23.12], [3.51, 2.83, 25.41], [4.96, 5.32, 2.32], [4.99, 6.97, 4.62], [3.58, 6.18, 6.94], [4.99, 5.37, 9.24], [4.97, 6.96, 11.58], [3.43, 6.04, 13.88], [4.87, 6.86, 16.22], [4.89, 5.24, 18.51], [3.49, 6.07, 20.82], [4.91, 6.9, 23.12], [4.92, 5.28, 25.41], [6.38, 2.88, 2.31], [6.4, 4.53, 4.62], [4.98, 3.73, 6.91], [6.4, 2.95, 9.17], [6.3, 4.46, 11.53], [4.88, 3.6, 13.85], [6.28, 4.41, 16.2], [6.3, 2.8, 18.51], [4.9, 3.63, 20.81], [6.32, 4.45, 23.12], [6.33, 2.84, 25.42], [7.79, 5.32, 2.32], [7.81, 6.96, 4.62], [6.4, 6.18, 6.94], [7.83, 5.35, 9.23], [7.79, 6.78, 11.6], [6.28, 6.03, 13.91], [7.69, 6.85, 16.24], [7.71, 5.24, 18.52], [6.31, 6.07, 20.82], [7.74, 6.9, 23.12], [7.75, 5.28, 25.41], [-2.9, 5.8, 11.62]]}, "run_times": ["search for forms and paths on the learned potential PET-MAD, 33 runs (107 to 145 atoms): 1 to 4,724 s each on 8 vCPUs (AMD EPYC 9755).", "search for forms and paths on the learned potential PET-MAD, 2 runs (143 to 145 atoms): 1,537 to 1,794 s each on 16 vCPUs (AMD EPYC 9755).", "force constants on the learned potential PET-MAD, from which DFT's optimiser starts, 10 runs (143 to 145 atoms): 46 to 127 s each on 8 vCPUs (AMD EPYC 9755).", "r²SCAN relaxations of forms, paths and saddles in the DFT code, 14 runs (143 to 145 atoms): 8 to 36 s each on one H100.", "r²SCAN single point, with a search for lower electronic states, in the DFT code, 17 runs (107 to 145 atoms): 13 to 21 s each on one H100.", "PBEsol stresses of the perfect crystal, for its lattice, in the DFT code (1 atoms): 4 s on 16 vCPUs (AMD EPYC).", "PBEsol single point, with a search for lower electronic states, in the DFT code, 12 runs (107 to 145 atoms): 11 to 23 s each on one H100.", "RPBE stresses of the perfect crystal, for its lattice, in the DFT code (1 atoms): 4 s on 16 vCPUs (AMD EPYC).", "RPBE single point, with a search for lower electronic states, in the DFT code, 12 runs (107 to 145 atoms): 11 to 21 s each on one H100.", "PBEsol single point, with a search for lower electronic states, in the DFT code (144 atoms): 13 s on one H200.", "RPBE single point, with a search for lower electronic states, in the DFT code (144 atoms): 90 s on 16 vCPUs (Intel Xeon 6975P-C).", "r²SCAN relaxations of forms, paths and saddles in the DFT code, 20 runs (107 to 109 atoms): 35 to 1,046 s each on 8 vCPUs (AMD EPYC 9755).", "r²SCAN single point, with a search for lower electronic states, in the DFT code (108 atoms): 129 s on 16 vCPUs (Intel Xeon).", "PBEsol single point, with a search for lower electronic states, in the DFT code (108 atoms): 39 s on 8 vCPUs (AMD EPYC).", "RPBE single point, with a search for lower electronic states, in the DFT code (108 atoms): 50 s on 8 vCPUs (AMD EPYC)."]}